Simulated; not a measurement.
{"formula": "KAsF6", "space_group": "R-3m", "property": "band gap", "method": {"name": "HSE06, without phonons or spin–orbit coupling, but for the values that name the coupling", "program": "dft"}, "notes": ["The remaining notes are on the crystal's structure and ground state.", "A measured crystal that otherwise matches it is reported with a distortion to a lower symmetry, which the calculated one lacks."], "values": {"band_gap_eV": 7.96, "gap_type": "direct", "valence_top_at": "Γ", "conduction_bottom_at": "Γ", "least_direct_gap_eV": 7.96, "band_gap_with_spin_orbit_eV": 7.96}, "structure": {"cell": {"a": 7.376, "c": 7.153}, "sites": [["K", "3a", 0, 0, 0], ["As", "3b", 0, 0, 0.5], ["F", "18h", 0.1104, 0.8896, 0.6424]], "relaxed_in": "r²SCAN", "starting_structure": "a calculated one from the Materials Project"}, "ground_state": {"method": "r²SCAN", "program": "dft", "energy_above_hull_meV_per_atom": 0, "band_gap_eV": 6.36, "magnetic_order": "none"}, "notes_on_the_results": {"notes": ["Spin–orbit coupling doesn't change the gap in r²SCAN on this structure, and so is taken not to change HSE06's."], "on_the_method": {"known_error": "In our tests on 19 halides to which it gave over 6 eV, HSE06 was 2 eV narrower than the measured gap on average."}}, "run_times": {"this_property": ["HSE06 single point with band energies (8 atoms, 54 k-points, bands at 2 k-points): 10 s on 16 vCPUs (AMD EPYC).", "r²SCAN+SOC single point with band energies (8 atoms, 100 k-points, with a search for the band edges over many further k-points): 10 s on 16 vCPUs (AMD EPYC).", "Together these used 5.3 vCPU-minutes.", "Of these, the runs added for a study of the band edges with spin–orbit coupling (methods run: r²SCAN+SOC) used 2.7 vCPU-minutes.", "A calculation may also rest on runs that weren't added for it."]}}